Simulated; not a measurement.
{"property": "XPS core-level shifts at a defect", "host": "4H-SiC", "formula": "SiC", "space_group": "P6_3mc", "defect": "As on a site of Si next to an interstitial F", "symbol": "As_Si–F_i(0)", "charge": 0, "series": ["Core-level shifts of As in 4H-SiC", "Core-level shifts of F in 4H-SiC", "Core-level shifts of the host's atoms around a guest on a site of Si next to an interstitial F in 4H-SiC"], "method": "Every value is calculated by DFT, and not measured, in the plane-wave PAW program VASP 6.6.1. The cell has 160 sites, on a lattice from r²SCAN in our DFT code, with one mean-value k-point, a cutoff of 410 eV and the PAW files As_GW, C, F and Si_GW. The start is the lowest state of this charge in an earlier search of many sites, shapes and spins, in r²SCAN and HSE06. Its relaxation is in the meta-GGA r²SCAN, as a closed shell. That state's bonds, charges and core levels are used to choose at most three atoms, within 5.5 Å of the defect. On that structure, r²SCAN, the screened hybrid HSE06 and the GGA PBEsol give each one's binding energy as the difference of two total energies (ΔSCF), without and with a whole core hole. Its electron leaves the cell, the valence electrons relax, and the atoms and the other core electrons are held. The hole has no spin, and there is no spin–orbit coupling. Such an energy holds a constant of the PAW file, so only its shift is given, from a reference in the same supercell. Our own code aligns each cell with the perfect one by its far atoms' core levels, and takes out the potential of a charged defect's images, as Kumagai and Oba's point charges (Phys. Rev. B 89, 195205) in the crystal's calculated static permittivity. Bader charges are from critic2, with the smooth valence density summed in the whole density's basins, so they can differ from all-electron ones. The warm-ups start from neutral atoms' density, which in a charged cell draws a harmless warning from VASP's mixer (BRMIX).", "definitions": "A positive shift is to a higher binding energy. It's that between two peaks of one sample, with one Fermi level, in the limit of few defects. A defect that moves the Fermi level also moves all the peaks together, which isn't counted. A charged defect's own potential is counted, with no screening by free carriers or by a nearby defect of the other sign. The initial-state part is from the Kohn–Sham core level in the ground state, and the screening part is the rest, which is negative where the electrons screen the hole better than at the reference. The final state is the one that an SCF with a closed shell reached, and there are no satellites, widths or intensities. Few atoms lie beside a dilute defect, so a shift doesn't show that its peak could be seen. A small v is a vacancy.", "lab_check": "This method missed its lab check, whose mark was a mean miss of 25%. On 36 shifts of a host's atom with one or two known bonds changed, r²SCAN's mean miss was 0.63 eV, or 56% of the measured shifts' mean size (59% in HSE06 and 52% in PBEsol). Of the 34 that were measured at 0.3 eV or more, it gave 33 the right sign and 1 almost no shift, but it gave the smaller shift of Si–H in silicon the wrong sign. All are lines of O, C, Si, Ge or As, so no metal's line was checked, and none was measured at a lone defect in a bulk crystal. They are of the same bond at a surface, at an interface or in a film, where its strain, screening and charge differ. Our shift was too large in 13 of the 14 where our defect was charged (mostly O–H), and too small in 15 of the 22 where it was neutral. On 6 shifts between two forms of a guest, mostly in heavily doped or implanted samples, r²SCAN's mean miss was 2.55 eV (89%), with every sign right. Most of that miss is from two shifts in SiO₂ between forms of opposite charge, which it made about 2.5 times too large.", "known_error": "In our tests in r²SCAN, a cell about twice as large moved 35 shifts at 16 charged defects by a mean 0.02 eV (1.5% of their mean size) and at most 0.08, and 12 shifts at 6 neutral ones by a mean 0.04 eV (6%) and at most 0.15, at a deep defect in silicon. A cutoff of 600 eV with harder PAW files for the light elements moved 20 shifts by a mean 0.01 eV (0.7%). Like atoms' core levels in the perfect cells differ by up to 0.04 eV, and mostly by under 0.01, so a shift of under 0.1 eV means little. Searching 61 defects again, with three times the random moves, found a lower state at 7 of their 183 stable charges (4%).", "notes": ["This PAW file for As freezes the shallow 3d shell that holds the hole, which can put its shifts off, above all beside O or F. "], "lines": [{"line": "As 3d", "atom": "As1", "which": "the defect's own As", "neighbours_in_r²SCAN": "4 C at 1.93 to 1.95 Å", "Bader_charge_in_r²SCAN_e": 1.28, "against": "the line of As_Si(+1) in the same crystal", "shift_eV": {"r²SCAN": -0.43, "HSE06": -0.42, "PBEsol": -0.4}, "agreement_between_methods": "The three methods agree on the sign. They span 0.03 eV, or 7% of their mean size.", "parts_in_r²SCAN_eV": {"initial_state": -0.4, "screening": -0.03}, "alignment_and_images_included_in_r²SCAN_eV": -0.29, "reference_sites_in_r²SCAN": [{"neighbours": "4 C at 1.92 Å", "Bader_charge_e": 1.34}]}, {"line": "F 1s", "atom": "F2", "which": "the defect's own F", "neighbours_in_r²SCAN": "3 Si at 1.87 to 1.90 Å and 6 C at 2.26 to 2.31 Å", "Bader_charge_in_r²SCAN_e": -0.97, "against": "the line of F_C(+1) in the same crystal", "shift_eV": {"r²SCAN": -2.38, "HSE06": -2.41, "PBEsol": -2.19}, "agreement_between_methods": "The three methods agree on the sign. They span 0.22 eV, or 9% of their mean size.", "parts_in_r²SCAN_eV": {"initial_state": -2.47, "screening": 0.09}, "alignment_and_images_included_in_r²SCAN_eV": -0.28, "reference_sites_in_r²SCAN": [{"neighbours": "2 Si at 1.79 to 1.80 Å", "Bader_charge_e": -0.99}]}, {"line": "C 1s", "atom": "C8", "which": "the C whose bonds the defect changes most, or one of several such, which is on or near a site of its own, 2.0 Å from the nearest part of the defect", "neighbours_in_r²SCAN": "3 Si at 1.85 to 1.96 Å, 1 As at 1.95 Å and 1 F at 2.26 Å", "Bader_charge_in_r²SCAN_e": -2.16, "against": "the line of C on the same kind of site in the perfect crystal", "shift_eV": {"r²SCAN": 0.51, "HSE06": 0.54, "PBEsol": 0.5}, "shift_from_the_mean_line_of_all_its_sites_eV": {"r²SCAN": 0.48, "HSE06": 0.52, "PBEsol": 0.47}, "agreement_between_methods": "The three methods agree on the sign. They span 0.04 eV, or 8% of their mean size.", "parts_in_r²SCAN_eV": {"initial_state": 0.7, "screening": -0.19}, "alignment_and_images_included_in_r²SCAN_eV": 0.06, "reference_sites_in_r²SCAN": [{"is_this_atom's": true, "share": 0.5, "neighbours": "4 Si at 1.88 to 1.90 Å", "Bader_charge_e": -2.73, "shift_from_the_mean_eV": -0.03}, {"share": 0.5, "neighbours": "4 Si at 1.89 Å", "Bader_charge_e": -2.73, "shift_from_the_mean_eV": 0.03}]}], "structure_in_r²SCAN": {"shape": "One As lies on a 4-fold site of Si, with 4 C at 1.93 to 1.95 Å. One F lies between the sites, with 3 Si at 1.87 to 1.90 Å and 6 C at 2.26 to 2.31 Å. Those two atoms are 2.57 Å apart. The site of Si that holds As is of kind 1 of 2, which has 4 C at 1.88 to 1.89 Å in the perfect crystal.", "largest_force_eV_per_Å": 0.02, "triplet_above_the_closed_shell_at_this_structure_and_k_point_eV": 2.99, "nearest_and_most_shifted_atoms": {"columns": "atom, x, y and z (Å from the defect's middle), Bader charge (e), and initial-state shift (eV; As 3d, C 1s, F 1s and Si 2p) from its own site in the perfect crystal, or for one of the defect's own atoms from its reference", "rows": ["As1 0.000 0.881 0.938 +1.28 -0.40", "F2 0.000 -0.881 -0.938 -0.97 -2.47", "Si3 -1.523 -0.030 -1.621 +2.76 +0.24", "Si4 1.523 -0.028 -1.619 +2.76 +0.24", "Si5 0.001 -2.659 -1.594 +2.75 +0.12", "C6 0.002 0.881 2.866 -2.27 +0.91", "C7 0.001 2.696 0.283 -2.25 +0.88", "C8 1.640 0.007 0.336 -2.16 +0.70", "C9 -1.638 0.003 0.335 -2.17 +0.68", "C10 0.000 -2.752 0.347 -2.67 -0.15", "C11 0.001 0.962 -2.287 -2.69 -0.36", "C12 1.609 -1.833 -2.285 -2.70 -0.46", "C13 -1.608 -1.833 -2.288 -2.69 -0.45", "Si14 -1.549 -1.824 0.939 +2.71 +0.11", "Si15 1.550 -1.823 0.940 +2.71 +0.12", "Si16 -1.561 3.559 0.929 +2.74 +0.16", "Si17 0.000 -4.491 0.950 +2.75 -0.25"]}, "references": {"As_Si(+1)": "One As lies on a 4-fold site of Si, with 4 C at 1.92 Å. The site of Si that holds As is of kind 1 of 2, which has 4 C at 1.88 to 1.89 Å in the perfect crystal.", "F_C(+1)": "One F lies 0.86 Å from a 4-fold site of C, with 2 Si at 1.79 to 1.80 Å. The site of C that holds F is of kind 2 of 2, which has 4 Si at 1.89 Å in the perfect crystal."}, "primitive_cell_Å": ["3.0779 0.0000 0.0000", "-1.5390 2.6655 0.0000", "0.0000 0.0000 10.0772"], "supercell_matrix": [[0, 4, 0], [2, -1, -1], [-5, -2, 0]], "nearest_image_Å": 12.3}, "run_times": ["r²SCAN relaxation in VASP, with core levels and a triplet's single point, 3 runs (160 to 161 atoms): 364 to 716 s each on 16 vCPUs (AMD EPYC).", "r²SCAN relaxation of the perfect cell in VASP, with core levels and Bader charges (160 atoms): 369 s on 16 vCPUs (AMD EPYC).", "r²SCAN single point in VASP, and its Bader charges in critic2, 4 runs (160 to 161 atoms): 179 to 277 s each on 16 vCPUs (AMD EPYC).", "r²SCAN single points without a core hole and with each, in VASP, from a semilocal warm-up, 4 runs (160 to 161 atoms): 410 to 1,038 s each on 16 vCPUs (AMD EPYC).", "HSE06 single point without a core hole, in VASP, from a semilocal warm-up, 4 runs (160 to 161 atoms): 331 to 651 s each on 16 vCPUs (AMD EPYC, Intel Xeon).", "HSE06 single point with a core hole, in VASP, from a semilocal warm-up, 7 runs (160 to 161 atoms): 449 to 755 s each on 16 vCPUs (AMD EPYC).", "PBEsol single points without a core hole and with each, in VASP, from a semilocal warm-up, 4 runs (160 to 161 atoms): 192 to 744 s each on 16 vCPUs (AMD EPYC, Intel Xeon).", "PBEsol single point without a core hole, in VASP, from a semilocal warm-up (160 atoms): 72 s on 16 vCPUs (AMD EPYC)."]}